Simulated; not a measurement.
{"material": "amorphous SiO₂/largely crystalline HfO₂ with an oxide layer of 50% La and 50% Nb", "family": "dipole layers between amorphous silica and largely crystalline hafnia", "design": {"dopant": "La", "codopant": "Nb", "share": 50}, "added_cations_1e14_per_cm2": {"La": 3.63, "Nb": 3.63}, "method": "Learned potentials made this structure. NEP89 quenched the two films, and PET-MAD relaxed them, and then, with every mass set to 25 u, melted the middle of the stack at 5000 K, held it at 3200 K for 4.5 ps, cooled it to 1400 K in 9 ps and then to 100 K, and relaxed it. r²SCAN at 500 eV (PAW, Γ point, dipole correction) then relaxed it for up to 12 steps, towards 0.12 eV/Å. Atoms tagged 0 stayed where the potentials put them, and those tagged 2 moved as one body. The undoped stacks' and crystalline oxides' values were calculated beforehand in the DFT code, with the same PAW files. A threshold shift is the vacuum step of a blank, which is the same stack with a layer of HfO₂, less this stack's.", "check_against_measurements": "This method missed its check: for six elements, differences between mean shifts were 0.32 V off, where 0.25 was allowed and predicting no change gives 0.44. That supports a large change's direction, and not its size. The other quantities are unchecked. No measured shift was compared for Nb.", "limits": "There is no silicon channel, gate metal or fixed charge, and the layer was put at the interface by hand. The potentials have no explicit long-range electrostatics. PET-MAD's energies favour large dipoles more than r²SCAN's do, so it probably exaggerates differences between layers. The slab's free faces can set its gap. The melt's height is fixed by an assumed volume for each oxide, which the added thickness mostly repeats.", "note": "This is one small glass. Its step scatters from glass to glass by 0.6 to 1.2 V, depending on the layer, so only the mean of many is a prediction. A state's shares are as the DFT code divides it among the atoms, and another division would give other shares.", "zero_of_the_shifts": "The blank only adds HfO₂ to HfO₂, which should shift nothing, yet its vacuum step lies 0.26 ± 0.05 V from that of the stack with no layer, for an unknown cause. So the zero of these shifts is unsure by about that much, and those from the blank were mostly more negative than the measured ones.", "threshold_shift_of_all_cells_V": {"mean": -0.347, "standard_error": 0.067, "cells": 127, "mean_from_the_stack_with_no_layer": -0.077}, "r2SCAN": {"vacuum_step_hafnia_less_silica_eV": -1.349, "slab_gap_eV": 3.385, "highest_filled_state_shares": {"O": 0.96, "Si": 0.04, "Hf": 0.0, "La": 0.0, "Nb": 0.0}, "lowest_empty_state_shares": {"O": 0.31, "Si": 0.0, "Hf": 0.06, "La": 0.01, "Nb": 0.62}, "threshold_shift_V": -0.579, "largest_force_left_eV_per_angstrom": 0.093, "dopants": {"La": {"effective_coordination_number": 4.69, "oxygen_bond_angstrom": 2.394, "share_of_its_oxygens_on_Si": 0.64, "share_of_its_oxygens_on_Hf": 0.23}, "Nb": {"effective_coordination_number": 4.58, "oxygen_bond_angstrom": 1.925, "share_of_its_oxygens_on_Si": 0.25, "share_of_its_oxygens_on_Hf": 0.65}}, "Si_O_Si_bridges": 41, "oxygens_on_one_Si": 14, "O_O_bonds": 0}, "structure_from_the_learned_potentials": {"cell_angstrom": [10.5, 10.5, 30.0], "elements": "O O O O Si O O Si Si Si O O Si O O O O Si Si O O O O O Si Si O Si O O O O O Si Si Si O Si Si Si Si O O O O O O Si O O O O O O O O O O Si Si Si O O Si O O Si O O O Si O O O O O Hf O O Hf O O O O Hf O O O O O O O Hf O Hf O Hf O O Hf O O Hf Hf Hf Hf O Hf Hf O O Hf O O Hf O O O O O O Hf Hf O Hf O O O O O Hf Hf Hf O O Hf O Hf O O Hf O O O O O La Nb Nb Nb O O La O Nb O O O O La O O La O O O O O", "tags": "101101000001100010010001011001010111111110001101100101011110111010010001211112222122122111112211122211121112211212122121211121121212222212211222111111111111111111111111", "positions_angstrom": [[7.102, 4.42, 11.911], [8.428, 9.501, 7.619], [1.246, 2.33, 9.792], [7.4, 6.85, 14.695], [6.46, 1.243, 6.142], [8.946, 8.021, 11.977], [7.334, 5.438, 5.859], [0.918, 10.482, 6.656], [5.293, 10.36, 8.387], [8.407, 6.592, 6.318], [3.147, 2.494, 6.225], [0.562, 2.636, 13.921], [8.931, 8.768, 10.565], [2.041, 4.934, 6.196], [6.105, 4.55, 8.109], [6.341, 0.931, 7.735], [5.281, 10.453, 9.995], [0.314, 2.493, 8.469], [7.405, 8.448, 8.314], [3.381, 8.1, 9.061], [0.814, 1.424, 7.379], [8.409, 8.034, 5.487], [5.873, 8.886, 7.926], [4.694, 5.692, 9.852], [0.693, 5.272, 7.063], [5.363, 9.652, 11.414], [4.298, 10.411, 12.403], [3.574, 0.929, 6.27], [9.287, 2.164, 8.862], [5.328, 3.097, 10.233], [3.861, 0.274, 7.746], [5.047, 8.05, 11.102], [2.281, 0.068, 5.758], [1.988, 9.047, 9.152], [2.685, 6.079, 12.858], [7.353, 6.744, 16.292], [5.615, 2.226, 12.61], [0.39, 6.799, 9.667], [8.95, 1.524, 10.385], [0.017, 1.472, 12.938], [4.099, 1.518, 12.678], [7.872, 6.982, 7.81], [10.147, 10.115, 5.708], [5.003, 0.852, 5.472], [6.672, 9.557, 12.338], [9.565, 7.729, 9.45], [0.218, 3.897, 7.728], [6.453, 3.055, 11.424], [3.545, 1.793, 14.149], [9.927, 5.966, 6.292], [1.153, 6.205, 8.291], [1.237, 8.097, 10.203], [7.592, 0.254, 5.482], [3.599, 0.462, 16.974], [3.555, 4.084, 8.236], [9.266, 10.406, 10.456], [3.218, 5.923, 18.886], [7.44, 1.866, 10.848], [1.984, 1.236, 10.766], [6.264, 4.364, 6.477], [3.99, 7.102, 10.24], [2.344, 10.438, 9.888], [7.402, 5.143, 16.615], [4.898, 4.13, 9.15], [9.759, 2.302, 11.64], [6.743, 2.852, 6.028], [3.355, 4.049, 6.61], [0.154, 5.602, 10.69], [0.94, 9.397, 7.86], [4.732, 4.597, 5.922], [8.635, 9.6, 6.009], [7.406, 8.641, 9.923], [4.518, 9.467, 22.712], [5.819, 4.142, 20.69], [0.801, 9.156, 18.429], [8.399, 4.155, 20.892], [9.632, 4.289, 19.268], [7.287, 0.72, 24.472], [1.989, 9.465, 22.506], [0.747, 2.467, 24.094], [7.286, 7.723, 24.484], [8.378, 5.973, 19.059], [7.286, 4.216, 24.478], [4.843, 4.221, 24.521], [4.375, 0.748, 19.076], [4.843, 7.715, 24.523], [4.522, 2.469, 22.707], [8.367, 7.738, 20.865], [8.323, 0.836, 20.811], [0.617, 4.185, 20.654], [3.092, 4.203, 20.844], [3.424, 7.834, 16.847], [5.992, 2.468, 24.101], [9.765, 9.466, 22.715], [4.33, 4.161, 19.215], [3.099, 7.66, 20.88], [7.022, 2.46, 20.388], [4.845, 0.719, 24.523], [7.238, 5.976, 22.523], [5.99, 9.467, 24.104], [6.109, 7.527, 17.056], [6.115, 9.95, 18.417], [10.159, 0.562, 18.368], [0.741, 5.968, 24.097], [1.634, 2.395, 20.376], [1.901, 9.326, 20.414], [0.674, 0.55, 20.218], [3.404, 7.717, 22.992], [5.986, 5.968, 24.104], [0.112, 2.538, 18.75], [1.492, 8.674, 15.628], [8.651, 7.719, 23.005], [3.364, 9.347, 18.904], [7.236, 9.469, 22.519], [6.92, 5.984, 20.425], [4.52, 5.969, 22.704], [10.099, 4.221, 24.525], [1.923, 5.325, 16.059], [2.04, 7.72, 24.47], [5.92, 7.843, 20.119], [9.767, 5.971, 22.711], [1.804, 5.984, 20.378], [7.154, 9.608, 20.406], [3.14, 0.688, 20.79], [3.406, 4.218, 22.989], [6.704, 9.675, 15.491], [5.796, 0.689, 20.579], [1.993, 2.47, 22.506], [1.349, 6.697, 13.649], [2.04, 4.214, 24.463], [4.658, 7.406, 18.523], [3.408, 0.718, 22.989], [8.654, 4.219, 23.004], [10.1, 0.719, 24.524], [9.769, 2.471, 22.711], [0.745, 9.465, 24.096], [0.361, 5.922, 18.81], [8.657, 0.718, 23.001], [2.04, 0.715, 24.46], [3.773, 6.524, 14.043], [9.626, 7.59, 19.164], [1.99, 5.974, 22.51], [10.098, 7.716, 24.528], [7.242, 2.473, 22.517], [2.334, 4.534, 12.726], [0.575, 7.741, 20.585], [7.013, 7.019, 12.521], [2.257, 9.611, 17.077], [6.519, 3.511, 17.099], [7.446, 9.495, 17.108], [2.966, 6.74, 11.435], [6.808, 2.39, 15.768], [7.291, 0.728, 13.955], [1.156, 0.707, 12.06], [2.408, 6.902, 15.399], [8.703, 9.464, 19.0], [1.06, 0.699, 16.915], [9.442, 0.532, 13.625], [4.647, 3.885, 16.996], [0.083, 4.648, 12.671], [7.949, 3.151, 18.561], [8.633, 0.437, 16.973], [2.508, 2.588, 15.882], [5.625, 2.419, 18.745], [5.691, 5.655, 18.79], [8.545, 7.752, 16.99], [3.024, 2.444, 18.876], [3.238, 2.025, 11.402]]}, "structure_after_r2SCAN": {"cell_angstrom": [10.5, 10.5, 30.0], "elements": "O O O O Si O O Si Si Si O O Si O O O O Si Si O O O O O Si Si O Si O O O O O Si Si Si O Si Si Si Si O O O O O O Si O O O O O O O O O O Si Si Si O O Si O O Si O O O Si O O O O O Hf O O Hf O O O O Hf O O O O O O O Hf O Hf O Hf O O Hf O O Hf Hf Hf Hf O Hf Hf O O Hf O O Hf O O O O O O Hf Hf O Hf O O O O O Hf Hf Hf O O Hf O Hf O O Hf O O O O O La Nb Nb Nb O O La O Nb O O O O La O O La O O O O O", "tags": "101101000001100010010001011001010111111110001101100101011110111010010001211112222122122111112211122211121112211212122121211121121212222212211222111111111111111111111111", "positions_angstrom": [[7.261, 4.18, 11.823], [8.428, 9.501, 7.619], [1.246, 2.304, 9.777], [6.9, 6.413, 14.295], [6.46, 1.243, 6.142], [8.86, 7.871, 11.913], [7.334, 5.438, 5.859], [0.918, 10.482, 6.656], [5.293, 10.36, 8.387], [8.407, 6.592, 6.318], [3.147, 2.494, 6.225], [0.237, 2.431, 13.911], [8.903, 8.689, 10.545], [2.041, 4.934, 6.196], [6.105, 4.55, 8.109], [6.341, 0.931, 7.735], [5.224, 10.385, 9.996], [0.314, 2.493, 8.469], [7.405, 8.448, 8.314], [3.308, 8.026, 8.97], [0.814, 1.424, 7.379], [8.409, 8.034, 5.487], [5.873, 8.886, 7.926], [4.81, 5.704, 9.835], [0.693, 5.272, 7.063], [5.229, 9.559, 11.398], [4.244, 10.329, 12.438], [3.574, 0.929, 6.27], [9.287, 2.164, 8.862], [5.307, 3.096, 10.237], [3.861, 0.274, 7.746], [4.794, 7.982, 11.11], [2.281, 0.068, 5.758], [1.944, 9.002, 9.144], [2.325, 5.622, 12.46], [6.8, 6.208, 15.875], [5.638, 2.076, 12.562], [0.338, 6.777, 9.636], [8.885, 1.4, 10.284], [-0.114, 1.278, 12.835], [4.08, 1.45, 12.637], [7.872, 6.982, 7.81], [10.147, 10.115, 5.708], [5.003, 0.852, 5.472], [6.583, 9.37, 12.227], [9.574, 7.771, 9.37], [0.218, 3.897, 7.728], [6.467, 2.872, 11.362], [3.4, 1.795, 14.021], [9.927, 5.966, 6.292], [1.153, 6.205, 8.291], [1.209, 8.053, 10.22], [7.592, 0.254, 5.482], [3.043, -0.1, 16.59], [3.555, 4.084, 8.236], [9.242, 10.305, 10.376], [2.572, 5.358, 18.482], [7.353, 1.683, 10.674], [1.989, 1.207, 10.73], [6.264, 4.364, 6.477], [3.876, 7.008, 10.14], [2.327, 10.379, 9.878], [6.834, 4.611, 16.16], [4.898, 4.13, 9.15], [9.642, 2.133, 11.568], [6.743, 2.852, 6.028], [3.355, 4.049, 6.61], [-0.094, 5.556, 10.548], [0.94, 9.397, 7.86], [4.732, 4.597, 5.922], [8.635, 9.6, 6.009], [7.364, 8.54, 9.923], [3.797, 8.884, 22.275], [5.136, 3.575, 20.289], [0.151, 8.574, 17.975], [7.71, 3.588, 20.46], [8.971, 3.714, 18.846], [6.566, 0.138, 24.035], [1.268, 8.882, 22.069], [0.026, 1.884, 23.657], [6.565, 7.14, 24.047], [7.724, 5.403, 18.625], [6.565, 3.633, 24.041], [4.122, 3.638, 24.084], [3.707, 0.19, 18.652], [4.122, 7.132, 24.086], [3.801, 1.886, 22.27], [7.686, 7.162, 20.423], [7.636, 0.267, 20.38], [-0.076, 3.61, 20.238], [2.386, 3.623, 20.421], [2.89, 7.309, 16.454], [5.271, 1.885, 23.664], [9.044, 8.884, 22.278], [3.664, 3.595, 18.837], [2.414, 7.081, 20.446], [6.335, 1.881, 19.969], [4.124, 0.137, 24.086], [6.517, 5.393, 22.086], [5.269, 8.884, 23.667], [5.563, 6.982, 16.668], [5.458, 9.383, 18.015], [9.521, -0.028, 17.909], [0.02, 5.385, 23.66], [0.941, 1.816, 19.933], [1.216, 8.751, 19.97], [-0.007, -0.038, 19.775], [2.683, 7.134, 22.555], [5.265, 5.385, 23.667], [-0.572, 1.957, 18.333], [1.024, 8.202, 15.153], [7.93, 7.136, 22.568], [2.707, 8.791, 18.502], [6.515, 8.886, 22.082], [6.274, 5.405, 19.993], [3.8, 5.386, 22.267], [9.378, 3.638, 24.088], [1.314, 4.88, 15.604], [1.319, 7.138, 24.033], [5.252, 7.261, 19.707], [9.046, 5.388, 22.274], [1.118, 5.411, 19.942], [6.476, 9.037, 19.974], [2.442, 0.136, 20.356], [2.686, 3.636, 22.552], [6.077, 9.192, 15.112], [5.115, 0.11, 20.162], [1.272, 1.887, 22.069], [1.013, 6.365, 13.19], [1.319, 3.632, 24.026], [4.017, 6.824, 18.123], [2.688, 0.135, 22.552], [7.934, 3.637, 22.567], [9.379, 0.136, 24.086], [9.048, 1.888, 22.274], [0.024, 8.882, 23.659], [-0.296, 5.337, 18.376], [7.936, 0.136, 22.564], [1.319, 0.132, 24.023], [3.357, 5.919, 13.733], [8.964, 7.022, 18.708], [1.27, 5.391, 22.073], [9.377, 7.133, 24.091], [6.521, 1.89, 22.08], [1.834, 4.138, 12.256], [-0.102, 7.166, 20.141], [6.864, 6.808, 12.12], [1.66, 9.112, 16.652], [5.874, 3.05, 16.749], [6.778, 8.892, 16.709], [2.789, 6.36, 11.126], [6.21, 1.894, 15.479], [7.238, 0.332, 13.93], [1.159, 0.688, 12.026], [1.952, 6.419, 14.978], [8.038, 8.909, 18.572], [0.473, 0.161, 16.545], [9.381, 0.206, 13.415], [3.997, 3.408, 16.639], [-0.412, 4.456, 12.456], [7.268, 2.598, 18.156], [8.049, -0.186, 16.45], [1.983, 2.291, 15.611], [4.943, 1.868, 18.346], [5.062, 5.067, 18.351], [7.984, 7.191, 16.593], [2.342, 1.908, 18.438], [3.306, 1.92, 11.298]]}, "run_times": ["melt and quench of 2 cells with the learned potential PET-MAD, 64 runs (168 atoms): 2,417 to 5,120 s each on 4 vCPUs (AMD EPYC, Intel Xeon).", "r²SCAN relaxation, 127 runs (168 atoms): 125 to 1,059 s each on 16 vCPUs (AMD EPYC, Intel Xeon).", "HSE06 single point, 4 runs (168 atoms): 414 to 1,059 s each on 16 vCPUs (AMD EPYC, Intel Xeon)."]}